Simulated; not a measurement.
{"formula": "KMgF3", "space_group": "Pm-3m", "property": "relaxed structure and ground state", "method": {"name": "optB86b-vdW", "program": "VASP 6.6.1", "in_general": "The crystal is relaxed with density functional theory in VASP, a plane-wave PAW code, using optB86b-vdW, a nonlocal van der Waals functional, with spin. DFT starts from a learned potential's guess (PET-MAD or PET-OMat) where that lies near the starting structure, and from the starting structure too where the guess goes far. A few collinear magnetic orders are tried wherever a moment survives, and the relaxation keeps the starting symmetry unless such an order lowers it. All this is at 0 K, for perfectly ordered crystals, without zero-point energy, spin–orbit coupling or a Hubbard U. VASP gives the energies, forces and stresses, and our own optimiser moves the atoms and the cell, with the stress corrected for the finite cutoff."}, "values": {"volume_Å3_per_atom": 12.86, "density_g_per_cm3": 3.11, "formation_energy_eV_per_atom": -3.465, "band_gap_eV": 7.27, "least_direct_gap_eV": 7.59, "magnetic_order": "none"}, "structure": {"cell": {"a": 4.006}, "sites": [["K", "1a", 0, 0, 0], ["Mg", "1b", 0.5, 0.5, 0.5], ["F", "3c", 0, 0.5, 0.5]], "relaxed_in": "optB86b-vdW", "starting_structure": "a measured one from the Crystallography Open Database", "before_relaxation": {"space_group": "Pm-3m", "cell": {"a": 3.99}, "sites": [["K", "1a", 0, 0, 0], ["Mg", "1b", 0.5, 0.5, 0.5], ["F", "3c", 0, 0.5, 0.5]]}}, "measured": ["Measured at an unlisted temperature: a = 3.990 Å (Chakhmouradian et al., Physics and Chemistry of Minerals, 2001; COD 9006966). The relaxed volume is 1.2% larger."], "notes_on_the_results": {"notes": ["Relaxed KMgF₃: space group Pm-3m, 5 atoms in the primitive cell, 12.86 Å³ per atom, 3.11 g/cm³", "Neighbours: K has 12 F at 2.83 Å [KF₁₂ cuboctahedron]. Mg has 6 F at 2.00 Å [MgF₆ octahedron]. F has 2 Mg at 2.00 Å (180° apart) and 4 K at 2.83 Å. The shortest K–Mg distance is 3.47 Å.", "Formation energy: −3.465 eV per atom, from bcc K (space group Im-3m), hcp Mg (space group P6_3/mmc) and F₂ molecules.", "Magnetism: no moments survive from a start with parallel spins.", "Band gap (optB86b-vdW): 7.27 eV, indirect, from R to Γ. The least direct gap is 7.59 eV, at Γ."]}, "run_times": {"this_calculation": ["VASP, optB86b-vdW single point, 2 runs (5 atoms): 15 s (5×5×5 k-mesh, spin-polarised, light settings) and 19 s (500 k-points) on 16 vCPUs (Intel Xeon).", "The learned potential PET-OMat, finite-difference Hessian to precondition DFT's relaxation (5 atoms): 8 s on 4 vCPUs (Intel Xeon).", "VASP, optB86b-vdW relaxation (5 atoms, 5×5×5 k-mesh, 3 steps): 28 s on 16 vCPUs (AMD EPYC).", "VASP, optB86b-vdW single point with band energies (5 atoms, 128 k-points, bands at 49 k-points): 22 s on 16 vCPUs (Intel Xeon).", "Together these used 23 vCPU-minutes."]}}